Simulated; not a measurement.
{"formula": "Sc3IrIn3Ge2", "space_group": "P-62m", "property": "optical response and colour of a metal", "method": {"name": "r²SCAN", "program": "dft", "known_error": "In our tests on 21 metals, its reflectance near 633 nm missed the measured one by 4 percentage points in the median, but by 19 to 28 in copper, TiN and AuAl₂, and in an earlier test by 38 in VN."}, "notes": ["The spectrum is that of independent particles, without local fields or spin–orbit coupling. The free electrons' damping isn't calculated, but taken as 0.1 eV. The transitions between bands are smeared by 0.1 eV, and their lifetimes, which would smooth peaks and dips, are left out.", "A reflectance is a flat surface's at normal incidence, and the colour is that of its mirror reflection in daylight. They and ε are means over polarisations. The film is free-standing and has that mean ε, and the sunlight is AM1.5G. The sphere is far smaller than the wavelength, and a value for a range is a mean over photon energy. The dip is the lowest clear local minimum from 390 to 750 nm, and its place is only rough.", "The lowest plasmon is taken as the first energy at which ε₁ rises through zero with an ε₂ under 2, or under 5 if that zero is sharp. The strongest peak of energy loss can lie far higher. Over 8 eV ε₁ often grazes zero, so the plasmon can be many eV wide, and another zero could have counted. Its energy hasn't been tested against measurement."], "structure": {"cell": {"a": 7.072, "c": 4.151}, "sites": [["Sc", "3f", 0.4001, 0, 0], ["Ir", "1a", 0, 0, 0], ["In", "3g", 0.7493, 0, 0.5], ["Ge", "2d", "1/3", "2/3", 0.5]], "relaxed_in": "r²SCAN", "starting_structure": "a calculated one from the Alexandria database"}, "values": {"unscreened_plasma_energy_of_free_electrons_eV": 2.8, "least_unscreened_plasma_energy_over_polarisations_eV": 2.7, "polarisation_of_plasmon_and_onset": "none, as they are those of the mean ε", "lowest_plasmon_eV": 14.31, "interband_onset_eV": null, "reflectance_percent": {"450 nm": 52, "550 nm": 46, "633 nm": 50, "650 nm": 50}, "permittivity_at_633_nm": {"ε1": 11, "ε2": 21}, "dip_in_reflectance": {"wavelength_nm": 540, "reflectance_percent": 46}, "interband_ε2": {"0.5 eV": 7.8, "0.75 eV": 6.0, "1 eV": 12, "1.25 eV": 19, "1.5 eV": 19, "2 eV": 21, "3 eV": 21, "5 eV": 9.4}, "colour_CIELAB": {"L*": 75, "a*": 4, "b*": -4, "C*": 6}, "sunlight_absorbed_by_an_opaque_piece_percent": 51, "daylight_through_a_10_nm_film_percent": 22, "width_of_hyperbolic_range_eV": 0.0, "absorption_of_a_small_sphere_in_water_um2_per_um3": {"400 to 700 nm": 9.0, "700 to 1350 nm": 3.3}, "mean_interband_ε2_from_800_to_2500_nm": 13}, "ground_state": {"method": "r²SCAN", "program": "dft", "energy_above_hull_meV_per_atom": 42, "magnetic_order": "none"}, "notes_on_the_results": {"notes": ["The free electrons' plasma energy is 2.80 eV (2.7 across c and 3.0 along c). The mean ε₁ first rises through zero at 0.62 eV, but with an ε₂ of 8.7 that is too damped to count as a plasmon. The lowest zero that is sharp, or has little loss, is the plasmon at 14.31 eV.", "Up to 8 eV, the mean ε₂ of the transitions between bands has local peaks of 22 at 1.8 eV and 24 at 2.8 eV. It is already over 1 at 0.3 eV, the lowest energy that is looked at, so no onset is given. A clear window, in which it stays under 1 just above the plasmon, is looked for only where the plasmon lies under 5 eV.", "At 633 nm, depending on the polarisation, it reflects 51% across c and 47% along c, a contrast of 4 points.", "Between 0.5 and 5 eV, a small sphere of it in water absorbs with its most prominent peak at 0.61 eV, where its cross-section for each volume is 7.1 μm² per μm³ and ε is −3.8 + 6.7i for the polarisation that absorbs most. By 5 eV that cross-section has risen further, to 56. The sphere's plasmon needs ε₁ near −3.5 and a small ε₂.", "From 3.28 eV to 3.38 eV, ε₁ is negative for one polarisation and positive for another. But to count as hyperbolic it has to be larger in size than ε₂ in both, and no such range is 0.05 eV wide. Within that stretch it comes nearest at 3.33 eV, where ε is −1.2 + 23i across c and 1.2 + 21i along c."]}, "run_times": {"this_property": ["r²SCAN single point with independent-particle optics (9 atoms, 396 k-points, 133 bands, k·p interpolation between the k-points): 90 s on 4 vCPUs (AMD EPYC)."]}}